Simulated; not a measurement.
{"formula": "LuPd2Ge", "space_group": "Pnma", "property": "optical response and colour of a metal", "method": {"name": "r²SCAN", "program": "dft", "known_error": "In our tests on 21 metals, its reflectance near 633 nm missed the measured one by 4 percentage points in the median, but by 19 to 28 in copper, TiN and AuAl₂, and in an earlier test by 38 in VN."}, "notes": ["The spectrum is that of independent particles, without local fields or spin–orbit coupling. The free electrons' damping isn't calculated, but taken as 0.1 eV. The transitions between bands are smeared by 0.1 eV, and their lifetimes, which would smooth peaks and dips, are left out.", "A reflectance is a flat surface's at normal incidence, and the colour is that of its mirror reflection in daylight. They and ε are means over polarisations. The film is free-standing and has that mean ε, and the sunlight is AM1.5G. The sphere is far smaller than the wavelength, and a value for a range is a mean over photon energy.", "The lowest plasmon is taken as the first energy at which ε₁ rises through zero with an ε₂ under 2, or under 5 if that zero is sharp. The strongest peak of energy loss can lie far higher. Over 8 eV ε₁ often grazes zero, so the plasmon can be many eV wide, and another zero could have counted. Its energy hasn't been tested against measurement."], "values": {"unscreened_plasma_energy_of_free_electrons_eV": 2.56, "least_unscreened_plasma_energy_over_polarisations_eV": 2.21, "polarisation_of_plasmon_and_onset": "along b", "lowest_plasmon_eV": 13.96, "interband_onset_eV": null, "reflectance_percent": {"450 nm": 49, "550 nm": 52, "633 nm": 54, "650 nm": 53}, "permittivity_at_633_nm": {"ε1": 3.6, "ε2": 23}, "interband_ε2": {"0.5 eV": 45, "0.75 eV": 34, "1 eV": 27, "1.25 eV": 26, "1.5 eV": 26, "2 eV": 22, "3 eV": 12, "5 eV": 7.2}, "colour_CIELAB": {"L*": 78, "a*": -1, "b*": 4, "C*": 4}, "sunlight_absorbed_by_an_opaque_piece_percent": 46, "daylight_through_a_10_nm_film_percent": 23, "width_of_hyperbolic_range_eV": 0.0, "absorption_of_a_small_sphere_in_water_um2_per_um3": {"400 to 700 nm": 16, "700 to 1350 nm": 4.9}, "mean_interband_ε2_from_800_to_2500_nm": 30}, "structure": {"cell": {"a": 7.202, "b": 7.093, "c": 5.512}, "sites": [["Lu", "4c", 0.0262, 0.25, 0.1444], ["Pd", "8d", 0.1849, 0.0512, 0.5854], ["Ge", "4c", 0.3806, 0.25, 0.8582]], "relaxed_in": "r²SCAN", "starting_structure": "a calculated one from the Materials Project"}, "ground_state": {"method": "r²SCAN", "program": "dft", "energy_above_hull_meV_per_atom": 0, "magnetic_order": "none"}, "notes_on_the_results": {"notes": ["The free electrons' plasma energy is 2.56 eV (2.2 along a, 3.1 along b and 2.2 along c). The plasmon is given for light polarised along b, where the crystal conducts best. That polarisation's ε₁ first rises through zero at 0.76 eV, but with an ε₂ of 34 that is too damped to count as a plasmon. The lowest zero that is sharp, or has little loss, is the plasmon at 13.96 eV.", "For light polarised along b, the ε₂ of the transitions between bands is already over 1 at 0.3 eV, the lowest energy that is looked at, so no onset is given. A clear window, in which it stays under 1 just above the plasmon, is looked for only where the plasmon lies under 5 eV.", "At 633 nm, by axis, ε is 8.5 + 30i along a, −1.0 + 18i along b and 3.3 + 20i along c. Depending on the polarisation, it reflects 57% along a, 53% along b and 51% along c, a contrast of 5 points by the unrounded values.", "The absorption of a small sphere of it in water has no strong, clear peak between 0.5 and 5 eV, but rises to 57 μm² per μm³ by 5 eV. The sphere's plasmon needs ε₁ near −3.5 and a small ε₂.", "From 4.80 eV to 6.73 eV, ε₁ is negative for one polarisation and positive for another, and that is the widest of several such stretches. But to count as hyperbolic it has to be larger in size than ε₂ in both, and no such range is 0.05 eV wide. Within that stretch it comes nearest at 5.73 eV, where ε is −1.0 + 6.5i along a, 0.82 + 5.2i along b and 0.52 + 7.5i along c."]}, "run_times": {"this_property": ["r²SCAN single point with independent-particle optics (16 atoms, 192 k-points, 48-point k-mesh for the optics, 295 bands, k·p interpolation between the k-points): 3.7 min on 4 vCPUs (AMD EPYC)."]}}